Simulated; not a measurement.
{"formula": "Pd2Pt3Zn3", "space_group": "Immm", "property": "Bader charges", "method": {"name": "r²SCAN, with Bader's analysis of the density", "program": "our DFT code", "known_error": "In our tests on over 100 crystals, our DFT code's and VASP's mean charges of an element differed by 0.01 e in the median, and by about 0.3 e at most, in perchlorates, where our DFT code's match a calculation with all the electrons."}, "notes": ["A Bader charge is not an oxidation state: in a salt it's usually smaller, and in an alloy it also counts how the atoms share the space.", "Our own script averages the atoms' charges, and gives any maximum of the density on a bond between two like atoms of a non-metal or metalloid to those atoms.", "Electrons between the atoms, as in an electride, count as an atom's unless the density has a maximum there.", "The values leave out spin–orbit coupling."], "structure": {"cell": {"a": 3.671, "b": 4.033, "c": 15.609}, "sites": [["Pd", "4i", 0, 0, 0.2438], ["Pt", "2a", 0, 0, 0], ["Pt", "4j", 0.5, 0, 0.3781], ["Zn", "2c", 0.5, 0.5, 0], ["Zn", "4j", 0.5, 0, 0.1271]], "relaxed_in": "r²SCAN", "starting_structure": "a calculated one from the Alexandria database"}, "values": {"mean_charges_e": {"Pd": -0.14, "Pt": -0.56, "Zn": 0.66}, "mean_basin_volumes_Å3": {"Pd": 15.0, "Pt": 18.1, "Zn": 10.4}}, "ground_state": {"method": "r²SCAN", "program": "our DFT code", "energy_above_hull_meV_per_atom": 33, "magnetic_order": "none"}, "run_times": {"this_property": ["Our DFT code, r²SCAN single point with Bader charges (8 atoms, 800 k-points): 35 s on 4 vCPUs (AMD EPYC)."]}}